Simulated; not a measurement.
{"formula": "Tl2Mn2InSe6", "space_group": "C2/m", "property": "relaxed structure and formation energy", "method": {"name": "r²SCAN+rVV10", "program": "our DFT code"}, "notes": ["A learned potential took the relaxation's first steps, and DFT finished it. No distortion of lower symmetry was looked for, except any that an order of spins or orbitals brings, so the crystal may be unstable against one.", "The values with spin–orbit coupling rest on a further run, with no atom moved and the spins started along c. All the others leave it out. In our tests on six compounds, our DFT code and VASP differed by 0.01 eV per atom on average in the coupling's effect on the formation energy.", "The hull is built from a list of measured and predicted phases of these elements, in the same method. Most of those were relaxed by a learned potential and then loosely by DFT, which in a few left the potential's cell as it was.", "In our tests the cohesive energies of 22 transition metals missed by 0.4 eV per atom on average, and a compound carries its elements' errors in proportion.", "Without spin–orbit coupling, which lowers free atoms of Tl, Pb, Bi and Po, the cohesive energy is too high.", "The states at the Fermi level are averaged over about 0.1 eV.", "A label such as Se1 counts that element's sites, in the structure's order.", "Our list of phases has no other structure of this formula, so none was compared.", "Without a U, r²SCAN+rVV10 can turn an insulating sulfide or selenide with moments into a metal, as r²SCAN did GaV₄S₈ in our tests, though most such metals had no gap in HSE06 either.", "r²SCAN+rVV10 can give a metal moments that are too large, or that the real one lacks, and can choose the wrong order."], "structure": {"cell": {"a": 6.561, "b": 11.378, "c": 7.723, "beta": 104.86}, "sites": [["Tl", "4g", 0, 0.1544, 0], ["Mn", "4h", 0, 0.331, 0.5], ["In", "2c", 0, 0, 0.5], ["Se", "4i", 0.3035, 0, 0.3112], ["Se", "8j", 0.2356, 0.1773, 0.6956]], "relaxed_in": "r²SCAN+rVV10", "before_relaxation": {"source": "a calculated one from the Alexandria database", "space_group": "C2/m", "cell": {"a": 6.579, "b": 11.459, "c": 7.952, "beta": 104.02}, "sites": [["Tl", "4g", 0, 0.1554, 0], ["Mn", "4h", 0, 0.3318, 0.5], ["In", "2c", 0, 0, 0.5], ["Se", "4i", 0.3086, 0, 0.317], ["Se", "8j", 0.2342, 0.1811, 0.6882]]}}, "values": {"formation_energy_eV_per_atom": -0.629, "energy_above_hull_meV_per_atom": 45, "cohesive_energy_eV_per_atom": 3.4, "band_gap_eV": 0.0, "states_at_fermi_level_per_eV_per_atom": 0.32, "unenhanced_sommerfeld_coefficient_mJ_per_K2_per_mol_of_atoms": 0.76, "density_g_per_cm3": 6.6, "volume_Å3_per_atom": 25.33, "magnetic_order": "ferromagnetic", "kind_of_order_is_decided_in_this_method": true, "net_moment_μB_per_formula_unit": 7.02, "formation_energy_with_spin_orbit_eV_per_atom": -0.606, "band_gap_with_spin_orbit_eV": 0.0, "states_at_fermi_level_with_spin_orbit_per_eV_per_atom": 0.33, "dimensions_of_bonding": 3, "is_polar": false, "nearest_neighbours_Å": {"Mn–Se": 2.55, "In–Se": 2.75, "Tl–Se": 3.14}, "neighbours": {"Tl": "6 Se (2 at 3.14, 2 at 3.18 and 2 at 3.22 Å) and 1 Tl at 3.51 Å", "Mn": "6 Se (2 at 2.55, 2 at 2.56 and 2 at 2.58 Å) [MnSe₆ octahedron, angles 82 to 94°]", "In": "6 Se at 2.75 Å [InSe₆ octahedron, angles 85 to 95°]", "Se1": "2 Mn at 2.55 Å, 1 In at 2.75 Å and 2 Tl at 3.22 Å", "Se2": "2 Mn at 2.56 and 2.58 Å, 1 In at 2.75 Å and 2 Tl at 3.14 and 3.18 Å"}, "shortest_distances_of_other_pairs_Å": {"Mn–Mn": 3.76, "Mn–In": 3.77}, "lowest_mixture_of_other_formulas": [{"formula": "TlInSe2", "space_group": "I4/mcm", "share_of_atoms": 0.364, "formation_energy_eV_per_atom": -0.666, "structure_is_from": "the Materials Project"}, {"formula": "TlMnSe2", "space_group": "R-3m", "share_of_atoms": 0.364, "formation_energy_eV_per_atom": -0.674, "structure_is_from": "OQMD"}, {"formula": "MnSe2", "space_group": "P-3m1", "share_of_atoms": 0.273, "formation_energy_eV_per_atom": -0.685, "structure_is_by_analogy": true}], "energy_above_that_mixture_meV_per_atom": 45}, "notes_on_the_results": {"notes": ["Through its 6 Se, Tl shares edges with 3 Tl, 4 Mn and 2 In, and corners with 4 Mn and 2 In. Through its 6 Se, Mn shares edges with 4 Tl, 3 Mn and 3 In, and corners with 4 Tl. Through its 6 Se, In shares edges with 4 Tl and 6 Mn, and corners with 4 Tl.", "The formation energy is relative to hcp Tl, antiferromagnetic δ-Mn (lower in r²SCAN+rVV10 than its usual form), fcc In and trigonal Se.", "The MnSe₂ in the mixture lies 50 meV per atom below a measured form, which is in space group Pa-3 (COD 1010097)."], "on_the_method": {"known_error": "On compounds with a large volume per atom in our tests, it missed measured formation enthalpies by 0.06 eV per atom and volumes by 1.7% on average. Its competing phases and elements may have used any of our builds. Put on one zero, their energies agreed within 0.13 meV per atom in nine of ten, but about one magnetic run in fifty ended in another state."}}, "run_times": {"relaxation_and_ground_state": ["The learned potential PET-OMat, first guess at the structure, which DFT may not use (11 atoms): 9 s on 4 vCPUs (Intel Xeon).", "Our DFT code, r²SCAN+rVV10 single point (11 atoms, 40 k-points, spin-polarised): 21 s on 4 vCPUs (Intel Xeon).", "Our DFT code, r²SCAN+rVV10 single point, 15 runs (spin-polarised, light settings): from 6 s (11 atoms, 180 k-points) to 36 s (22 atoms, 90 k-points) on 16 vCPUs, summing to 5.1 min.", "Our DFT code, r²SCAN+rVV10 relaxation, 4 runs (spin-polarised): from 21 s (11 atoms, 180 k-points, 7 steps) to 89 s (22 atoms, 192 k-points, 3 steps) on 16 vCPUs, summing to 4.2 min.", "Our DFT code, r²SCAN+rVV10 single point with band energies, 2 runs (11 atoms, 384 k-points, spin-polarised): 44 s (bands at 227 k-points) and 47 s (bands at 15 k-points) on 16 vCPUs (Intel Xeon).", "Our DFT code, r²SCAN+rVV10 single point with density of states (11 atoms, 80 k-points, 640-point k-mesh for the density of states, spin-polarised): 35 s on 16 vCPUs (Intel Xeon).", "Our DFT code, r²SCAN+rVV10+SOC single point with density of states (11 atoms, 80 k-points, 640-point k-mesh for the density of states): 2.1 min on 16 vCPUs (Intel Xeon).", "Together these used 3.6 vCPU-hours."]}}